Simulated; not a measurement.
{"material": "Ca(111) on Mo-ended Mo₂B(001) (CuAl₂ structure)", "family": "metal films on borides", "design": {"metal": "Ca(111)", "substrate": "Mo2B(001):Mo"}, "interface": "Ca(111) on Mo-ended Mo₂B(001) (CuAl₂ structure)", "metal_structure": "fcc", "model": "A clean film on a clean face, at 0 K. It is strained to a common cell with at least six of its atoms to a layer, and never to a smaller one or a multiple of that, even where the two lattices match, so it usually meets the face at many different sites. The work of adhesion is the work to part them, or twice the metal's surface energy if that is less. The contact angle follows from it by the Young–Dupré equation.", "method": "r²SCAN+rVV10 with PAW at 450 eV, in the DFT code. The learned potential PET-MAD searched for the face's reconstruction and the film's placing, and DFT relaxed the lowest that it found, with the ceramic's lower half held and the film's outer layers rigid. There is no dipole correction. Each material's crystal and surface energy, and an insulator's band edges, were calculated once beforehand, and aren't among this design's timed runs.", "check_against_measurements": {"summary": "The work of adhesion was compared with published wetting, mostly read at second hand (Samsonov 1973, Passerone 2006 and 2007, and others). Nearly all is of liquid drops, whose works were divided by 0.78, the median ratio of the liquids' measured tensions to the calculated surface energies. On 18 pairs, changes were 1.21 J/m² off, against 1.36 for predicting none. All 18 were calculated to wet fully, though 13 were measured at over 90°, perhaps on oxidised faces. Each value is then twice the metal's surface energy, whatever the substrate. With one disputed pair, Cu on TiB₂, the method is no better than predicting no change. The height is unchecked. Those pairs are all on TiB₂, ZrB₂ and HfB₂, so the other borides are unchecked, as are films of Sb, Bi and compounds.", "properties": {"work of adhesion": {"bar": "missed, with an error in a change of 1.21 J/m² where at most 0.45 was allowed, and 55% of signs right where 80% were needed", "least_change_taken_as_resolved": "1.3 J/m²"}}}, "warnings": ["This face's ending names its highest atoms, or an ionic crystal's highest cation, which needn't make up its whole outer plane.", "To fit the cell, the film is strained by over 7% in one direction, far more than a thick film would hold. The work to part is that strained film's, while the metal's surface energy, which sets the contact angle and caps the work of adhesion, is the unstrained one."], "work_of_adhesion_J_per_m2": 1.12, "work_to_part_J_per_m2": 2.24, "work_to_part_before_sides_relax_J_per_m2": 2.36, "work_to_part_by_PET_MAD_J_per_m2": 1.91, "given_back_as_sides_relax_J_per_m2": {"film": 0.05, "ceramic": 0.07}, "contact_angle_degrees": 0, "metal_surface_energy_J_per_m2": 0.56, "ceramic_surface_energy_mean_of_both_faces_J_per_m2": 3.36, "first_layer_above_highest_ceramic_atom_angstrom": 2.66, "first_layer_to_nearest_ceramic_atom": {"Ca–Mo": {"least_angstrom": 2.93, "mean_angstrom": 3.09, "film_atoms": 9, "film_atoms_near_the_least": 9, "near_means_within_angstrom": 0.35}, "Ca–B": {"least_angstrom": 3.26, "mean_angstrom": 4.11, "film_atoms": 9, "film_atoms_near_the_least": 2, "near_means_within_angstrom": 0.35}}, "in_the_top_angstrom_of_a_cell_of_the_bare_face": "4 Mo and 1 B", "area_angstrom2": 122.3, "film_principal_strains": [0.0851, -0.0603], "angle_as_laid_between_film_shortest_in_plane_bond_and_face_shortest_repeat_degrees": 0.0, "k_mesh": [3, 3, 1], "crystals": ["Mo₂B is indexed in I4/mcm, with a = 5.530 Å, c = 4.740 Å, as DFT relaxed it. It started from the Crystallography Open Database's entry 1511240, which PET-MAD relaxed first."], "structure_relaxed_by_PET_MAD": {"cell_angstrom": [[-11.06, 0.0, 0.0], [-5.53, -11.06, 0.0], [0.0, 0.0, 31.165]], "elements": ["Mo", "Mo", "Mo", "Mo", "Mo", "Mo", "Mo", "Mo", "Mo", "Mo", "Mo", "Mo", "Mo", "Mo", "Mo", "Mo", "B", "B", "B", "B", "B", "B", "B", "B", "Mo", "Mo", "Mo", "Mo", "Mo", "Mo", "Mo", "Mo", "Mo", "Mo", "Mo", "Mo", "Mo", "Mo", "Mo", "Mo", "B", "B", "B", "B", "B", "B", "B", "B", "Mo", "Mo", "Mo", "Mo", "Mo", "Mo", "Mo", "Mo", "Mo", "Mo", "Mo", "Mo", "Mo", "Mo", "Mo", "Mo", "B", "B", "B", "B", "B", "B", "B", "B", "Mo", "Mo", "Mo", "Mo", "Mo", "Mo", "Mo", "Mo", "Mo", "Mo", "Mo", "Mo", "Mo", "Mo", "Mo", "Mo", "B", "B", "B", "B", "B", "B", "B", "B", "Ca", "Ca", "Ca", "Ca", "Ca", "Ca", "Ca", "Ca", "Ca", "Ca", "Ca", "Ca", "Ca", "Ca", "Ca", "Ca", "Ca", "Ca", "Ca", "Ca", "Ca", "Ca", "Ca", "Ca", "Ca", "Ca", "Ca", "Ca", "Ca", "Ca", "Ca", "Ca", "Ca", "Ca", "Ca", "Ca"], "positions_angstrom": [[-7.493, -6.572, 13.287], [-12.962, -6.537, 13.164], [-1.924, -1.079, 13.328], [-7.478, -1.062, 13.341], [-10.073, -7.494, 13.247], [-4.408, -7.51, 13.265], [-4.476, -1.931, 13.306], [-10.014, -1.878, 13.311], [-9.041, -9.988, 13.311], [-14.681, -10.061, 13.174], [-3.605, -4.512, 13.298], [-9.126, -4.451, 13.348], [-6.523, -9.064, 13.298], [-12.195, -9.054, 13.312], [-12.133, -3.655, 13.298], [-6.542, -3.648, 13.269], [-8.292, -8.289, 11.875], [-13.817, -8.302, 11.818], [-2.772, -2.767, 11.901], [-8.29, -2.767, 11.92], [-11.032, -5.529, 12.443], [-5.516, -5.578, 12.48], [-11.062, -11.02, 12.569], [-5.563, -11.051, 12.447], [-10.171, -9.286, 10.982], [-15.703, -9.278, 10.921], [-4.635, -3.737, 10.957], [-10.161, -3.741, 10.98], [-7.322, -10.173, 10.975], [-12.83, -10.183, 10.957], [-12.839, -4.616, 10.944], [-7.313, -4.635, 10.966], [-6.415, -7.315, 10.973], [-11.94, -7.319, 10.913], [-0.899, -1.784, 10.973], [-6.424, -1.778, 10.98], [-9.265, -6.414, 10.961], [-3.74, -6.418, 10.931], [-3.759, -0.889, 10.984], [-9.281, -0.915, 10.96], [-8.296, -8.298, 9.92], [-13.819, -8.305, 9.886], [-2.769, -2.752, 9.904], [-8.288, -2.769, 9.907], [-11.054, -5.521, 9.656], [-5.534, -5.527, 9.661], [-5.526, -0.005, 9.665], [-0.003, -0.008, 9.656], [-7.358, -6.468, 8.545], [-12.888, -6.468, 8.545], [-1.828, -0.938, 8.545], [-7.358, -0.938, 8.545], [-10.123, -7.358, 8.545], [-4.593, -7.358, 8.545], [-4.593, -1.828, 8.545], [-10.123, -1.828, 8.545], [-9.233, -10.123, 8.545], [-14.763, -10.123, 8.545], [-3.702, -4.593, 8.545], [-9.233, -4.593, 8.545], [-6.468, -9.233, 8.545], [-11.998, -9.233, 8.545], [-11.998, -3.702, 8.545], [-6.468, -3.702, 8.545], [-11.06, -5.53, 7.391], [-5.53, -5.53, 7.391], [-5.53, -0.0, 7.391], [-11.06, -0.0, 7.391], [-8.295, -8.295, 7.383], [-13.825, -8.295, 7.383], [-2.765, -2.765, 7.383], [-8.295, -2.765, 7.383], [-10.131, -9.222, 6.202], [-15.661, -9.222, 6.202], [-4.601, -3.692, 6.202], [-10.131, -3.692, 6.202], [-7.368, -10.131, 6.202], [-12.898, -10.131, 6.202], [-12.898, -4.601, 6.202], [-7.368, -4.601, 6.202], [-6.459, -7.368, 6.202], [-11.989, -7.368, 6.202], [-0.929, -1.838, 6.202], [-6.459, -1.838, 6.202], [-9.222, -6.459, 6.202], [-3.692, -6.459, 6.202], [-3.692, -0.929, 6.202], [-9.222, -0.929, 6.202], [-8.295, -8.295, 5.5], [-13.825, -8.295, 5.5], [-2.765, -2.765, 5.5], [-8.295, -2.765, 5.5], [-11.06, -5.53, 5.506], [-5.53, -5.53, 5.506], [-5.53, -0.0, 5.506], [-11.06, -0.0, 5.506], [-16.546, -6.362, 15.862], [-14.563, -2.922, 16.055], [-18.328, -10.389, 16.095], [-12.826, -6.664, 16.023], [-10.958, -2.982, 16.089], [-14.64, -10.303, 16.044], [-20.138, -6.819, 16.058], [-18.465, -2.955, 16.044], [-22.035, -10.625, 15.721], [-18.296, -8.188, 19.305], [-16.495, -4.504, 19.274], [-20.171, -11.87, 19.308], [-14.658, -8.164, 19.288], [-12.812, -4.535, 19.305], [-16.471, -11.904, 19.316], [-22.025, -8.277, 19.226], [-20.184, -4.58, 19.284], [-23.861, -11.908, 19.262], [-20.15, -9.747, 22.461], [-18.306, -6.06, 22.461], [-16.463, -2.374, 22.461], [-16.463, -9.747, 22.461], [-14.62, -6.06, 22.461], [-12.776, -2.374, 22.461], [-12.776, -9.747, 22.461], [-10.933, -6.06, 22.461], [-9.09, -2.374, 22.461], [-16.463, -7.289, 25.665], [-14.62, -3.602, 25.665], [-18.306, -10.976, 25.665], [-12.776, -7.289, 25.665], [-10.933, -3.602, 25.665], [-14.62, -10.976, 25.665], [-20.15, -7.289, 25.665], [-18.306, -3.602, 25.665], [-21.993, -10.976, 25.665]]}, "structure_relaxed_by_DFT": {"cell_angstrom": [[-11.06, 0.0, 0.0], [-5.53, -11.06, 0.0], [0.0, 0.0, 31.165]], "elements": ["Mo", "Mo", "Mo", "Mo", "Mo", "Mo", "Mo", "Mo", "Mo", "Mo", "Mo", "Mo", "Mo", "Mo", "Mo", "Mo", "B", "B", "B", "B", "B", "B", "B", "B", "Mo", "Mo", "Mo", "Mo", "Mo", "Mo", "Mo", "Mo", "Mo", "Mo", "Mo", "Mo", "Mo", "Mo", "Mo", "Mo", "B", "B", "B", "B", "B", "B", "B", "B", "Mo", "Mo", "Mo", "Mo", "Mo", "Mo", "Mo", "Mo", "Mo", "Mo", "Mo", "Mo", "Mo", "Mo", "Mo", "Mo", "B", "B", "B", "B", "B", "B", "B", "B", "Mo", "Mo", "Mo", "Mo", "Mo", "Mo", "Mo", "Mo", "Mo", "Mo", "Mo", "Mo", "Mo", "Mo", "Mo", "Mo", "B", "B", "B", "B", "B", "B", "B", "B", "Ca", "Ca", "Ca", "Ca", "Ca", "Ca", "Ca", "Ca", "Ca", "Ca", "Ca", "Ca", "Ca", "Ca", "Ca", "Ca", "Ca", "Ca", "Ca", "Ca", "Ca", "Ca", "Ca", "Ca", "Ca", "Ca", "Ca", "Ca", "Ca", "Ca", "Ca", "Ca", "Ca", "Ca", "Ca", "Ca"], "positions_angstrom": [[-7.469, -6.586, 13.241], [-12.931, -6.466, 13.08], [-1.89, -1.039, 13.264], [-7.479, -1.065, 13.317], [-10.172, -7.486, 13.167], [-4.348, -7.536, 13.282], [-4.488, -1.876, 13.241], [-10.061, -1.847, 13.223], [-9.097, -9.985, 13.254], [-14.721, -10.129, 13.085], [-3.597, -4.524, 13.294], [-9.154, -4.461, 13.302], [-6.426, -9.09, 13.191], [-12.247, -9.07, 13.312], [-12.103, -3.689, 13.22], [-6.5, -3.688, 13.185], [-8.293, -8.29, 11.911], [-13.816, -8.301, 11.832], [-2.777, -2.774, 11.936], [-8.287, -2.769, 11.949], [-10.998, -5.513, 12.267], [-5.492, -5.615, 12.437], [-11.089, -11.004, 12.51], [-5.586, -11.061, 12.237], [-10.156, -9.282, 10.948], [-15.678, -9.266, 10.865], [-4.62, -3.766, 10.941], [-10.127, -3.729, 10.926], [-7.347, -10.152, 10.917], [-12.822, -10.16, 10.935], [-12.845, -4.597, 10.902], [-7.298, -4.622, 10.932], [-6.434, -7.324, 10.937], [-11.96, -7.326, 10.866], [-0.933, -1.801, 10.916], [-6.437, -1.769, 10.957], [-9.242, -6.434, 10.919], [-3.752, -6.444, 10.915], [-3.775, -0.914, 10.947], [-9.273, -0.938, 10.906], [-8.3, -8.296, 9.853], [-13.818, -8.304, 9.844], [-2.791, -2.752, 9.857], [-8.269, -2.775, 9.852], [-11.049, -5.52, 9.675], [-5.532, -5.531, 9.664], [-5.528, -0.002, 9.657], [-0.009, -0.009, 9.68], [-7.358, -6.468, 8.545], [-12.888, -6.468, 8.545], [-1.828, -0.938, 8.545], [-7.358, -0.938, 8.545], [-10.123, -7.358, 8.545], [-4.593, -7.358, 8.545], [-4.593, -1.828, 8.545], [-10.123, -1.828, 8.545], [-9.233, -10.123, 8.545], [-14.763, -10.123, 8.545], [-3.702, -4.593, 8.545], [-9.233, -4.593, 8.545], [-6.468, -9.233, 8.545], [-11.998, -9.233, 8.545], [-11.998, -3.702, 8.545], [-6.468, -3.702, 8.545], [-11.06, -5.53, 7.391], [-5.53, -5.53, 7.391], [-5.53, -0.0, 7.391], [-11.06, -0.0, 7.391], [-8.295, -8.295, 7.383], [-13.825, -8.295, 7.383], [-2.765, -2.765, 7.383], [-8.295, -2.765, 7.383], [-10.131, -9.222, 6.202], [-15.661, -9.222, 6.202], [-4.601, -3.692, 6.202], [-10.131, -3.692, 6.202], [-7.368, -10.131, 6.202], [-12.898, -10.131, 6.202], [-12.898, -4.601, 6.202], [-7.368, -4.601, 6.202], [-6.459, -7.368, 6.202], [-11.989, -7.368, 6.202], [-0.929, -1.838, 6.202], [-6.459, -1.838, 6.202], [-9.222, -6.459, 6.202], [-3.692, -6.459, 6.202], [-3.692, -0.929, 6.202], [-9.222, -0.929, 6.202], [-8.295, -8.295, 5.5], [-13.825, -8.295, 5.5], [-2.765, -2.765, 5.5], [-8.295, -2.765, 5.5], [-11.06, -5.53, 5.506], [-5.53, -5.53, 5.506], [-5.53, -0.0, 5.506], [-11.06, -0.0, 5.506], [-16.62, -6.314, 15.841], [-14.602, -2.887, 16.086], [-18.363, -10.247, 16.029], [-12.94, -6.64, 16.003], [-10.994, -2.929, 16.054], [-14.63, -10.314, 16.014], [-20.271, -6.678, 16.019], [-18.46, -2.979, 16.042], [-22.052, -10.614, 15.748], [-18.334, -8.14, 19.282], [-16.476, -4.478, 19.281], [-20.151, -11.84, 19.299], [-14.679, -8.17, 19.269], [-12.787, -4.529, 19.287], [-16.479, -11.875, 19.267], [-22.043, -8.262, 19.195], [-20.174, -4.53, 19.276], [-23.857, -11.883, 19.255], [-20.155, -9.731, 22.446], [-18.311, -6.044, 22.446], [-16.468, -2.357, 22.446], [-16.468, -9.731, 22.446], [-14.625, -6.044, 22.446], [-12.781, -2.357, 22.446], [-12.781, -9.731, 22.446], [-10.938, -6.044, 22.446], [-9.095, -2.357, 22.446], [-16.468, -7.273, 25.65], [-14.625, -3.586, 25.65], [-18.311, -10.96, 25.65], [-12.781, -7.273, 25.65], [-10.938, -3.586, 25.65], [-14.625, -10.96, 25.65], [-20.155, -7.273, 25.65], [-18.311, -3.586, 25.65], [-21.998, -10.96, 25.65]]}, "work_of_adhesion_is_capped": "The calculated work to part is larger than the metal's own work of cohesion, so the work of adhesion is the latter. The work to part is the interface's, and a margin of under about 0.1 J/m² doesn't settle which would break first.", "run_times": ["search of a film's placings with PET-MAD (132 atoms): 104 s on 16 vCPUs (AMD EPYC).", "r²SCAN+rVV10 relaxation of a slab, 5 runs (36 to 132 atoms): 30 to 1,382 s each on 16 vCPUs (AMD EPYC, Intel Xeon)."]}